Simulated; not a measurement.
{"formula": "HfTa2Mo", "space_group": "Immm", "property": "Bader charges", "method": {"name": "r²SCAN, with Bader's analysis of the density", "program": "our DFT code", "known_error": "In our tests on over 100 crystals, our DFT code's and VASP's mean charges of an element differed by 0.01 e in the median, and by about 0.3 e at most, in perchlorates, where our DFT code's match a calculation with all the electrons."}, "notes": ["A Bader charge is not an oxidation state: in a salt it's usually smaller, and in an alloy it also counts how the atoms share the space.", "Our own script averages the atoms' charges, and gives any maximum of the density on a bond between two like atoms of a non-metal or metalloid to those atoms.", "Electrons between the atoms, as in an electride, count as an atom's unless the density has a maximum there.", "The values leave out spin–orbit coupling."], "values": {"mean_charges_e": {"Hf": 1.08, "Ta": -0.06, "Mo": -0.96}, "mean_basin_volumes_Å3": {"Hf": 15.0, "Ta": 19.0, "Mo": 20.1}}, "structure": {"cell": {"a": 3.282, "b": 4.731, "c": 9.406}, "sites": [["Hf", "2a", 0, 0, 0], ["Ta", "4j", 0.5, 0, 0.2691], ["Mo", "2c", 0.5, 0.5, 0]], "relaxed_in": "r²SCAN", "starting_structure": "a calculated one from the Alexandria database"}, "ground_state": {"method": "r²SCAN", "program": "our DFT code", "energy_above_hull_meV_per_atom": 58, "magnetic_order": "none"}, "run_times": {"this_property": ["Our DFT code, r²SCAN single point with Bader charges (4 atoms, 2,880 k-points): 34 s on 4 vCPUs (AMD EPYC)."]}}